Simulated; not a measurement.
{"formula": "Sc3RuZn8", "space_group": "R3m", "property": "optical response and colour of a metal", "method": {"name": "r²SCAN", "program": "dft", "known_error": "In our tests on 21 metals, its reflectance near 633 nm missed the measured one by 4 percentage points in the median, but by 19 to 28 in copper, TiN and AuAl₂, and in an earlier test by 38 in VN."}, "notes": ["The spectrum is that of independent particles, without local fields or spin–orbit coupling. The free electrons' damping isn't calculated, but taken as 0.1 eV. The transitions between bands are smeared by 0.1 eV, and their lifetimes, which would smooth peaks and dips, are left out.", "A reflectance is a flat surface's at normal incidence, and the colour is that of its mirror reflection in daylight. They and ε are means over polarisations. The film is free-standing and has that mean ε, and the sunlight is AM1.5G. The sphere is far smaller than the wavelength, and a value for a range is a mean over photon energy.", "The lowest plasmon is taken as the first energy at which ε₁ rises through zero with an ε₂ under 2, or under 5 if that zero is sharp. The strongest peak of energy loss can lie far higher. Over 8 eV ε₁ often grazes zero, so the plasmon can be many eV wide, and another zero could have counted. Its energy hasn't been tested against measurement."], "values": {"unscreened_plasma_energy_of_free_electrons_eV": 2.54, "least_unscreened_plasma_energy_over_polarisations_eV": 2.06, "polarisation_of_plasmon_and_onset": "across c", "lowest_plasmon_eV": 13.8, "interband_onset_eV": null, "reflectance_percent": {"450 nm": 49, "550 nm": 52, "633 nm": 55, "650 nm": 54}, "permittivity_at_633_nm": {"ε1": -0.02, "ε2": 21}, "interband_ε2": {"0.5 eV": 65, "0.75 eV": 56, "1 eV": 38, "1.25 eV": 36, "1.5 eV": 26, "2 eV": 20, "3 eV": 15, "5 eV": 11}, "plasmonic_quality_−ε1/ε2_at_633_nm": 0.0, "colour_CIELAB": {"L*": 77, "a*": 1, "b*": 3, "C*": 3}, "sunlight_absorbed_by_an_opaque_piece_percent": 43, "daylight_through_a_10_nm_film_percent": 24, "width_of_hyperbolic_range_eV": 0.0, "absorption_of_a_small_sphere_in_water_um2_per_um3": {"400 to 700 nm": 15, "700 to 1350 nm": 4.9}, "mean_interband_ε2_from_800_to_2500_nm": 43}, "structure": {"cell": {"a": 5.059, "c": 25.149}, "sites": [["Sc", "3a", 0, 0, 0], ["Sc", "3a", 0, 0, 0.1261], ["Sc", "3a", 0, 0, 0.516], ["Ru", "3a", 0, 0, 0.6248], ["Zn", "3a", 0, 0, 0.3163], ["Zn", "3a", 0, 0, 0.8172], ["Zn", "9b", 0.167, 0.833, 0.9024], ["Zn", "9b", 0.1687, 0.8313, 0.3974]], "relaxed_in": "r²SCAN", "starting_structure": "a calculated one from the Alexandria database"}, "ground_state": {"method": "r²SCAN", "program": "dft", "energy_above_hull_meV_per_atom": 28, "magnetic_order": "none"}, "notes_on_the_results": {"notes": ["The free electrons' plasma energy is 2.54 eV (2.8 across c and 2.1 along c). The plasmon is given for light polarised across c, where the crystal conducts best. That polarisation's ε₁ first rises through zero at 0.25 eV, but with an ε₂ of 115 that is too damped to count as a plasmon. The lowest zero that is sharp, or has little loss, is the plasmon at 13.80 eV.", "For light polarised across c, the ε₂ of the transitions between bands is already over 1 at 0.3 eV, the lowest energy that is looked at, so no onset is given. A clear window, in which it stays under 1 just above the plasmon, is looked for only where the plasmon lies under 5 eV.", "At 633 nm, by axis, ε is −0.83 + 21i across c and 1.6 + 21i along c. Depending on the polarisation, it reflects 55% across c and 53% along c, a contrast of 3 points by the unrounded values.", "The absorption of a small sphere of it in water has no strong, clear peak between 0.5 and 5 eV, but rises to 47 μm² per μm³ by 5 eV. The sphere's plasmon needs ε₁ near −3.5 and a small ε₂.", "From 1.91 eV to 2.34 eV, ε₁ is negative for one polarisation and positive for another, and that is the widest of several such stretches. But to count as hyperbolic it has to be larger in size than ε₂ in both, and no such range is 0.05 eV wide. Within that stretch it comes nearest at 2.09 eV, where ε is −1.6 + 18i across c and 1.6 + 19i along c."]}, "run_times": {"this_property": ["r²SCAN single point with independent-particle optics (12 atoms, 392 k-points, 153 bands, k·p interpolation between the k-points): 2.1 min on 4 vCPUs (AMD EPYC)."]}}